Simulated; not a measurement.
{"formula": "Mg11Ir4In9", "space_group": "Cmmm", "property": "Bader charges", "method": {"name": "r²SCAN, with Bader's analysis of the density", "program": "our DFT code", "known_error": "In our tests on over 100 crystals, our DFT code's and VASP's mean charges of an element differed by 0.01 e in the median, and by about 0.3 e at most, in perchlorates, where our DFT code's match a calculation with all the electrons."}, "notes": ["Sites are numbered by element in the order of the structure's list, and are given only where an element's atoms differ by 0.05 e or more.", "A Bader charge is not an oxidation state: in a salt it's usually smaller, and in an alloy it also counts how the atoms share the space.", "Our own script averages the atoms' charges, and gives any maximum of the density on a bond between two like atoms of a non-metal or metalloid to those atoms.", "Electrons between the atoms, as in an electride, count as an atom's unless the density has a maximum there.", "The values leave out spin–orbit coupling."], "values": {"mean_charges_e": {"Mg": 1.54, "Ir": -2.25, "In": -0.88}, "charges_of_unlike_sites_e": {"Mg1": 1.5, "Mg2": 1.59, "Mg3": 1.45, "Mg4": 1.59, "Mg5": 1.55, "In1": 0.01, "In2": -0.96, "In3": -1.02}, "mean_basin_volumes_Å3": {"Mg": 6.6, "Ir": 30.9, "In": 31.2}}, "structure": {"cell": {"a": 13.947, "b": 20.814, "c": 3.284}, "sites": [["Mg", "2a", 0, 0, 0], ["Mg", "4g", 0.3126, 0, 0], ["Mg", "4i", 0, 0.1563, 0], ["Mg", "4i", 0, 0.3746, 0], ["Mg", "8p", 0.2432, 0.1725, 0], ["Ir", "8q", 0.1503, 0.4, 0.5], ["In", "2c", 0.5, 0, 0.5], ["In", "8q", 0.1076, 0.2643, 0.5], ["In", "8q", 0.1496, 0.0734, 0.5]], "relaxed_in": "r²SCAN", "starting_structure": "a calculated one from the Alexandria database"}, "ground_state": {"method": "r²SCAN", "program": "our DFT code", "energy_above_hull_meV_per_atom": 50, "magnetic_order": "none"}, "run_times": {"this_property": ["Our DFT code, r²SCAN single point with Bader charges (24 atoms, 192 k-points): 37 s on 16 vCPUs (Intel Xeon)."]}}